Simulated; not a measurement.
{"formula": "YCu2O4", "space_group": "C2/c", "property": "surface energy and band edges", "of": {"face": "(1 1 1)", "terminations": ["O, with YO at 0.13 Å beneath it as cut", "O, with Cu at 0.66 Å beneath it as cut"]}, "method": {"name": "r²SCAN on a slab", "program": "dft", "known_error": "Magnets with a gap are untested, and on ten faces of other crystals ionisation energies were on average 0.8 eV too low in r²SCAN and 0.4 eV off in HSE06, and up to 1.7 and 1.1 too low."}, "notes": ["The slab was started in the crystal's magnetic order, and no other was tried at the face.", "The band edges are the crystal's own, and leave out the face's states in the gap, which either side may hold.", "The moments are sizes, for each element's outermost atoms, however deep those lie. Each is within a sphere whose radius is about 0.4 of its atom's shortest bond, so a change in that bond at the face changes the value by that alone.", "The cut parts a slightly buckled plane of atoms, and a face that ends in the whole plane can have very different values.", "The cut breaks 13.0 Y–O (2.36 to 2.40 Å) and 6.5 Cu–O (1.86 to 1.94 Å) bonds per nm², for the two new faces together.", "The slab's two sides differ, so its energy and stress are their means, and any pair of numbers is in the order of the terminations.", "The slab's atoms weren't shaken in DFT, so any distortion that orders the orbitals at the face may have been missed. In our tests with a U on six faces whose ions have a choice of orbitals, shaking lowered two surface energies, by 12 and 23%.", "The slab is bare and stoichiometric. A learned potential (PET-OMat) chose its cut and starting positions, from which r²SCAN relaxed it, with its middle held. A reconstruction may have been missed.", "The remaining notes are on the crystal's structure and ground state.", "r²SCAN can choose the wrong magnetic order, or give one to a crystal that really has none."], "caution": "Some of these results are doubtful; see the notes after them.", "structure": {"cell": {"a": 7.843, "b": 9.561, "c": 5.599, "beta": 133.68}, "sites": [["Y", "4e", 0, 0.3752, 0.25], ["Cu", "4a", 0, 0, 0], ["Cu", "4c", 0.25, 0.25, 0], ["O", "8f", 0.154, 0.1786, 0.1954], ["O", "8f", 0.2106, 0.425, 0.0995]], "relaxed_in": "r²SCAN", "starting_structure": "a calculated one from the Materials Project", "slab": {"atoms": 112, "thickness_A": 19.8, "surface_cell": {"a": 6.18, "b": 10.0, "gamma": 97.1}}}, "values": {"mean_surface_energy_J_per_m2": 1.38, "ionisation_energy_eV": [5.22, 5.69], "electron_affinity_eV": [4.82, 5.29], "filled_surface_states_above_valence_top_eV": 0.17, "mean_tensile_surface_stress_averaged_over_directions_N_per_m": 1.0, "outer_atoms_move_out_from_slab_middle_A": [{"O": -0.04}, {"O": -0.23}], "moment_within_spheres_of_topmost_atoms_μB": [{"Cu": {"least": 0.01, "greatest": 0.58}}, {"Cu": 0.51}], "their_moment_within_spheres_in_the_crystal_μB": [{"Cu": {"least": 0.02, "greatest": 0.57}}, {"Cu": 0.57}]}, "ground_state": {"method": "r²SCAN", "program": "dft", "energy_above_hull_meV_per_atom": 0, "magnetic_order": "antiferromagnetic"}, "notes_on_the_results": {"notes": ["Relaxing forms new Cu–O bonds of 1.78 Å in place of severed ones.", "It moves O atoms by up to 1.6 Å, so the values are of a face that has rearranged, and may no longer end as it was cut.", "A calculation of the band edges in HSE06 failed, since the slab's spins changed in one of its runs.", "Another cut of this face gives 1.32 J/m², as the mean of its two sides.", "The remaining notes are on the crystal's structure and ground state.", "Without a U, the gap in r²SCAN of a compound with moments on an open d shell can be several times too narrow."]}, "run_times": {"this_property": ["The learned potential PET-OMat, first guess at the structure, which DFT may not use (14 atoms): 9 s on 4 vCPUs (AMD EPYC).", "The learned potential PET-OMat, screening and relaxations of candidate slabs, 3 runs (at most 96 atoms): from 1.9 min (1 face) to 6.8 min (13 faces) on 16 vCPUs (AMD EPYC), summing to 11 min.", "r²SCAN single point, 23 runs (spin-polarised): from 15 s (14 atoms, 210 k-points) to 14 min (70 atoms, 90 k-points, cell with vacuum) on 16 vCPUs (AMD EPYC), summing to 95 min.", "r²SCAN single point (140 atoms, 54 k-points, spin-polarised, cell with vacuum): 11 min on 32 vCPUs (AMD EPYC).", "r²SCAN relaxation in a fixed cell, 9 runs (spin-polarised, cell with vacuum): from 1.8 min (42 atoms, 16 k-points, 6 steps) to 8.3 min (70 atoms, 42 k-points, 6 steps) on 16 vCPUs (AMD EPYC), summing to 45 min.", "r²SCAN relaxation in a fixed cell (140 atoms, 24 k-points, spin-polarised, cell with vacuum, 4 steps): 5.3 min on 32 vCPUs (AMD EPYC).", "r²SCAN single point with band energies, 4 runs (spin-polarised): from 11 s (14 atoms, 128 k-points, bands at 1 k-point) to 12 min (70 atoms, 90 k-points, bands at 29 k-points, cell with vacuum) on 16 vCPUs (AMD EPYC), summing to 28 min.", "r²SCAN single point with band energies (14 atoms, 48 k-points, bands at 1 k-point, spin-polarised): 17 s on 4 vCPUs (AMD EPYC).", "r²SCAN single point with band energies (140 atoms, 54 k-points, bands at 17 k-points, spin-polarised, cell with vacuum): 17 min on 32 vCPUs (Intel Xeon).", "HSE06 single point with band energies (14 atoms, 48 k-points, bands at 4 k-points, spin-polarised): 49 s on 16 vCPUs (AMD EPYC).", "HSE06 single point, 2 runs (70 atoms, 6 k-points, spin-polarised, cell with vacuum): 95 to 99 min each on 32 vCPUs (AMD EPYC).", "HSE06 single point (42 atoms, 16 k-points, spin-polarised, cell with vacuum): 2.5 h on 16 vCPUs (AMD EPYC).", "HSE06 single point, with its SCF unconverged (84 atoms, 12 k-points, spin-polarised, cell with vacuum): 27 min on 32 vCPUs (AMD EPYC).", "HSE06 single point, unfinished (84 atoms, 12 k-points, spin-polarised, cell with vacuum): 10 h on 32 vCPUs (AMD EPYC).", "Together these used 543 vCPU-hours.", "These runs were for 5 cuts of its faces together."]}}